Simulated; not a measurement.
{"material": "amorphous Ga₁O₀.₉₁N₀.₃₉ on 4H-SiC", "family": "amorphous insulators on GaN and silicon carbide", "design": {"channel": "4H-SiC", "host": "Ga", "guest": null, "share": 0.4, "nitrogen": 0.3}, "what": "band alignment of amorphous Ga₁O₀.₉₁N₀.₃₉ on 4H-SiC(0001)", "method": "The line-up is the mean of 10 stacks in r²SCAN, and the insulator's edges are the median of 6 vibrating cells in dielectric-dependent PBE0. All were quenched with the learned potential PET-MAD. The channel's edges are HSE06's, with spin–orbit coupling. The code is our DFT code, but for the channel's lattice and spin–orbit shift and the permittivity, which are VASP's. The interfaces are abrupt, with no interlayer. A stack has a gap if r²SCAN gives it over 0.3 eV at its one k-point. The others are averaged in, and the barriers are unsound if they are the majority. The optical permittivity is from r²SCAN in VASP.", "check_against_measurements": {"summary": "Barriers for holes were compared with 18 photoemission values from three groups, mostly of simple oxides on GaN. A change of insulator within one group's values was 0.63 eV off, against 1.03 eV for predicting no change, but among the metal oxides alone it was hardly better than predicting no change. Barriers for electrons failed the same check (1.6 eV off, no better than no change), and oxynitrides, the interface's own dipole and the other properties are unchecked.", "properties": {"barrier for holes": {"bar": "missed, with an error in a change of 0.63 eV, where 0.5 was allowed and predicting no change gives 1.03", "least_change_taken_as_resolved": "0.65 eV"}}, "failed": {"barrier for electrons": "an error in a change of 1.63 eV, against a bar of 0.50 and 1.60 for predicting no change"}}, "known_limit": "Against 12 measured cases on GaN and SiC, ten of this method's conduction edges were within about 0.8 eV, as often high as low. MgO's was about 3 eV too low, and that of an oxide of Al and Ti 1.5 eV too high. So a change in the barrier for electrons between insulators was no better than predicting none.", "caveats": ["By our own rule, a cell is partly crystallised if its cations' strongest Bragg peak is over half a perfect crystal's. Glassy ones have 0.15 to 0.4 of it, and some lie between.", "The hybrid's gaps of these glasses can miss those of real films by about 2 eV either way. Silica's is 9.9 eV against a measured 8.9 (Afanas'ev and Stesmans, 2000), and MgO's barriers on GaN are 2.3 eV for holes and 0.1 for electrons, against a measured 1.2 and 2.8 (Supardan and colleagues, 2019)."], "percent_of_stacks_with_a_gap": 100.0, "channel_gap_ev": 3.137, "values": {"electron_barrier_ev": -1.221, "hole_barrier_ev": 1.415, "insulator_gap_ev": 3.331, "density_g_cm3": 5.217, "optical_permittivity": 4.152}, "standard_errors_of_sampling": {"electron_barrier_ev": 0.085, "hole_barrier_ev": 0.115, "insulator_gap_ev": 0.08, "density_g_cm3": 0.072, "optical_permittivity": 0.051}, "partly_crystallised_but_counted_with_the_rest": {"stacks": "0 of 10", "cells_of_the_glass": "0 of 6"}, "definitions": "The barrier for holes is the channel's valence edge less the insulator's, and that for electrons is the insulator's conduction edge less the channel's. By our own rule, the glass's valence edge passes over one filled level for every 20 anions, which in oxides usually puts it 0.2 to 0.7 eV under the highest, and with nitrogen can put it further. Its conduction edge passes over up to as many empty levels that are spread over fewer than ten atoms.", "run_times": ["r²SCAN and HSE06 on the channel's crystal in our DFT code (8 atoms): 8 s on 16 vCPUs (Intel Xeon).", "melt, quench and vibrations of the glass with PET-MAD, 6 runs (129 atoms): 2,944 to 3,300 s each on 4 vCPUs (AMD EPYC).", "r²SCAN relaxation of the glass in our DFT code, 6 runs (129 atoms): 248 to 1,184 s each on 16 vCPUs (Intel Xeon).", "levels of the glass in our DFT code, once with HSE06 and twice with dielectric-dependent PBE0, 6 runs (129 atoms): 490 to 1,210 s each on 16 vCPUs (AMD EPYC, Intel Xeon).", "melt and quench of the insulator on the channel with PET-MAD, 10 runs (303 atoms): 1,044 to 2,147 s each on 16 vCPUs (AMD EPYC).", "r²SCAN relaxation of the stack in our DFT code, 10 runs (399 atoms): 216 to 595 s each on 16 vCPUs (Intel Xeon)."]}